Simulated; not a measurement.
{"formula": "Na4Zr2Si3O12", "space_group": "R-3c", "property": "elastic stiffness", "method": {"name": "r²SCAN, from the stresses under strains of about 1% with the atoms relaxed, at 0 K", "program": "dft", "known_error": "In our tests of r²SCAN on semiconductors and insulators without moments, the bulk modulus was typically 6% from the measured one (167 crystals), and the shear modulus 4%, mostly too high (57)."}, "notes": ["The constants are the independent ones, in Voigt's notation, with x along a and y in the plane of a and b.", "The first three moduli are a polycrystal's, as Hill's means of Reuss's and Voigt's bounds, and they give the sound speeds and the Debye temperature. The hydrostatic bulk modulus is a single crystal's, in the limit of zero pressure. The minimum conductivity is Cahill's estimate of what vibrations alone would carry in the same solid fully disordered, at high temperature, and isn't the crystal's.", "An elastically stable crystal can still have unstable vibrations.", "The remaining notes are on the crystal's structure and ground state.", "A measured crystal that otherwise matches it is reported with a distortion to a lower symmetry, which the calculated one lacks.", "The gap in r²SCAN is typically 20 to 30% too narrow, by our tests."], "values": {"bulk_modulus_GPa": 102, "shear_modulus_GPa": 62.0, "young_modulus_GPa": 155, "poisson_ratio": 0.25, "elastically_stable": true, "elastic_constants_GPa": {"C11": 225, "C12": 83.2, "C13": 60.7, "C33": 118, "C44": 63.0, "C14": -6.2}, "density_g_per_cm3": 3.39, "hydrostatic_bulk_modulus_GPa": 96.3, "bulk_modulus_bounds_GPa": [96.3, 109], "shear_modulus_bounds_GPa": [60.3, 63.6], "universal_anisotropy_index": 0.4, "bulk_over_shear_modulus": 1.65, "young_moduli_along_x_y_z_GPa": [179, 179, 94.4], "linear_compressibilities_along_x_y_z_per_TPa": [1.98, 1.98, 6.42], "longitudinal_sound_speed_km_per_s": 7.39, "transverse_sound_speed_km_per_s": 4.28, "mean_sound_speed_km_per_s": 4.75, "debye_temperature_K": 603, "minimum_lattice_thermal_conductivity_W_per_m_K": 1.6}, "structure": {"cell": {"a": 9.224, "c": 21.989}, "sites": [["Na", "6b", 0, 0, 0], ["Na", "18e", 0.3675, 0, 0.25], ["Zr", "12c", 0, 0, 0.146], ["Si", "18e", 0.7022, 0, 0.25], ["O", "36f", 0.012, 0.2003, 0.6902], ["O", "36f", 0.0176, 0.1844, 0.417]], "relaxed_in": "r²SCAN", "starting_structure": "a calculated one from the Materials Project"}, "ground_state": {"method": "r²SCAN", "program": "dft", "energy_above_hull_meV_per_atom": 2, "magnetic_order": "none"}, "run_times": {"this_property": ["r²SCAN relaxation in a fixed cell for the elastic constants, 5 runs (42 atoms, 50 k-points): from 23 s (2 steps) to 93 s (6 steps) on 16 vCPUs (Intel Xeon), summing to 5.6 min."]}}